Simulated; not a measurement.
{"formula": "Ba3In4O9", "space_group": "R32", "property": "electric field gradients and quadrupole couplings", "method": {"name": "r²SCAN", "program": "dft", "known_error": "In our tests on 74 crystals, 83 quadrupole couplings of various elements lay typically 10% from the measured ones, and within 25% four times in five, though small ones can be far off."}, "notes": ["The gradients are for atoms at rest. Vzz is the tensor's principal value of largest size. A coupling is the size of eQVzz/h, for the isotope's tabulated quadrupole moment Q (Stone, IAEA, INDC(NDS)-0833, 2021). A site's number counts its element's sites in the structure's order.", "Spin–orbit coupling is left out, which can move the gradients at and beside In. In our tests it moved some heavy elements' by next to nothing, and Bi's in Bi₂Se₃ by over half.", "The remaining notes are on the crystal's structure and ground state.", "The gap of an oxide of Zn, Cd, In or tetravalent Sn in r²SCAN is often half the real one."], "caution": "Some of these results are doubtful; see the notes after them.", "values": {"sites": {"Ba1": {"Vzz_1e21_V_per_m2": 13.9, "asymmetry": 0.0, "isotope": "137Ba", "quadrupole_coupling_size_MHz": 79.1, "highest_NQR_line_MHz": 39.5}, "Ba2": {"Vzz_1e21_V_per_m2": 14.1, "asymmetry": 0.0, "isotope": "137Ba", "quadrupole_coupling_size_MHz": 80.2, "highest_NQR_line_MHz": 40.1}, "In1": {"Vzz_1e21_V_per_m2": -4.49, "asymmetry": 0.0, "Vzz_axis": "along c", "isotope": "115In", "quadrupole_coupling_size_MHz": 83.8, "highest_NQR_line_MHz": 14.0}, "In2": {"Vzz_1e21_V_per_m2": -2.94, "asymmetry": 0.0, "Vzz_axis": "along c", "isotope": "115In", "quadrupole_coupling_size_MHz": 55.0, "highest_NQR_line_MHz": 9.16}, "O1": {"Vzz_1e21_V_per_m2": 6.85, "asymmetry": 0.03, "isotope": "17O", "quadrupole_coupling_size_MHz": 4.24, "highest_NQR_line_MHz": 1.27}, "O2": {"Vzz_1e21_V_per_m2": -4.92, "asymmetry": 0.98, "isotope": "17O", "quadrupole_coupling_size_MHz": 3.04, "highest_NQR_line_MHz": 0.808}}}, "structure": {"cell": {"a": 5.911, "c": 24.474}, "sites": [["Ba", "3a", 0, 0, 0], ["Ba", "6c", 0, 0, 0.4196], ["In", "6c", 0, 0, 0.1593], ["In", "6c", 0, 0, 0.2822], ["O", "9d", 0.4592, 0, 0], ["O", "18f", 0.0131, 0.5404, 0.4434]], "relaxed_in": "r²SCAN", "starting_structure": "a calculated one, made by putting other elements into a structure from the Materials Project or the Crystallography Open Database and relaxing it with the learned potential PET-OMat"}, "ground_state": {"method": "r²SCAN", "program": "dft", "energy_above_hull_meV_per_atom": 18, "magnetic_order": "none"}, "notes_on_the_results": {"notes": ["By Löwdin's projections, In1's p orbital along the axis of Vzz holds 0.42 electrons, and the two across it 0.40 each on average; In2's p orbital along the axis of Vzz holds 0.42 electrons, and the two across it 0.42 each on average. These counts move charge from anions to cations, so they compare only between sites with like neighbours, and to about 0.03 electron. So small an imbalance says little about the gradient.", "Where the asymmetry is near 1, Vzz's sign and axis say little."]}, "run_times": {"this_property": ["r²SCAN single point with electric field gradients (16 atoms, 196 k-points): 23 s on 4 vCPUs (Intel Xeon).", "r²SCAN single point (16 atoms, 196 k-points): 27 s on 4 vCPUs (Intel Xeon).", "Together these used 3.3 vCPU-minutes."]}}